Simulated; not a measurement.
{"formula": "Hf2Ta2Pd", "space_group": "I4/mmm", "property": "Bader charges", "method": {"name": "r²SCAN, with Bader's analysis of the density", "program": "our DFT code", "known_error": "In our tests on over 100 crystals, our DFT code's and VASP's mean charges of an element differed by 0.01 e in the median, and by about 0.3 e at most, in perchlorates, where our DFT code's match a calculation with all the electrons."}, "notes": ["A Bader charge is not an oxidation state: in a salt it's usually smaller, and in an alloy it also counts how the atoms share the space.", "Our own script averages the atoms' charges, and gives any maximum of the density on a bond between two like atoms of a non-metal or metalloid to those atoms.", "Electrons between the atoms, as in an electride, count as an atom's unless the density has a maximum there.", "The values leave out spin–orbit coupling."], "structure": {"cell": {"a": 3.344, "c": 16.674}, "sites": [["Hf", "4e", 0, 0, 0.4005], ["Ta", "4e", 0, 0, 0.2045], ["Pd", "2a", 0, 0, 0]], "relaxed_in": "r²SCAN", "starting_structure": "a calculated one from the Alexandria database"}, "values": {"mean_charges_e": {"Hf": 1.12, "Ta": -0.36, "Pd": -1.51}, "mean_basin_volumes_Å3": {"Hf": 15.6, "Ta": 19.8, "Pd": 22.4}}, "ground_state": {"method": "r²SCAN", "program": "our DFT code", "energy_above_hull_meV_per_atom": 25, "magnetic_order": "none"}, "run_times": {"this_property": ["Our DFT code, r²SCAN single point with Bader charges (5 atoms, 1,125 k-points): 22 s on 4 vCPUs (AMD EPYC)."]}}